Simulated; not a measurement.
{"formula": "La2Pt3In5", "space_group": "Cmc2_1", "property": "relaxed structure and formation energy", "method": {"name": "r²SCAN", "program": "our DFT code", "known_error": "On alloys and other crystals with few anions or none in our tests, it missed measured formation enthalpies by 0.05 eV per atom and volumes by 1.5% on average. Its competing phases and elements may have used any of our builds. Put on one zero, their energies agreed within 0.13 meV per atom in nine of ten, but about one magnetic run in fifty ended in another state."}, "notes": ["A learned potential took the relaxation's first steps, and DFT finished it. No distortion of lower symmetry was looked for, except any that an order of spins or orbitals brings, so the crystal may be unstable against one.", "The values with spin–orbit coupling rest on a further run, with no atom moved. All the others leave it out. In our tests on six compounds, our DFT code and VASP differed by 0.01 eV per atom on average in the coupling's effect on the formation energy.", "The hull is built from a list of measured and predicted phases of these elements, in the same method. Most of those were relaxed by a learned potential and then loosely by DFT, which in a few left the potential's cell as it was.", "In our tests the cohesive energies of 22 transition metals missed by 0.4 eV per atom on average, and a compound carries its elements' errors in proportion.", "The states at the Fermi level are averaged over about 0.1 eV.", "A label such as La1 counts that element's sites, in the structure's order.", "The formation energy is relative to double hcp La, fcc Pt and tetragonal In.", "Our list of phases has no other structure of this formula, so none was compared."], "structure": {"cell": {"a": 4.579, "b": 26.755, "c": 7.453}, "sites": [["La", "4a", 0, 0.0241, 0], ["La", "4a", 0, 0.3256, 0.0812], ["Pt", "4a", 0, 0.1093, 0.7612], ["Pt", "4a", 0, 0.2713, 0.5907], ["Pt", "4a", 0, 0.4528, 0.7886], ["In", "4a", 0, 0.0988, 0.3781], ["In", "4a", 0, 0.2067, 0.8885], ["In", "4a", 0, 0.2091, 0.289], ["In", "4a", 0, 0.3743, 0.5322], ["In", "4a", 0, 0.4479, 0.1683]], "relaxed_in": "r²SCAN", "before_relaxation": {"source": "a calculated one from the Alexandria database", "space_group": "Cmc2_1", "cell": {"a": 4.569, "b": 27.025, "c": 7.517}, "sites": [["La", "4a", 0, 0.0236, 0], ["La", "4a", 0, 0.3247, 0.0827], ["Pt", "4a", 0, 0.1096, 0.7615], ["Pt", "4a", 0, 0.2707, 0.5879], ["Pt", "4a", 0, 0.4542, 0.7868], ["In", "4a", 0, 0.0988, 0.3779], ["In", "4a", 0, 0.2068, 0.8852], ["In", "4a", 0, 0.2082, 0.288], ["In", "4a", 0, 0.3745, 0.5323], ["In", "4a", 0, 0.4473, 0.1672]]}}, "values": {"formation_energy_eV_per_atom": -0.891, "energy_above_hull_meV_per_atom": 0, "cohesive_energy_eV_per_atom": 4.58, "band_gap_eV": 0.0, "states_at_fermi_level_per_eV_per_atom": 0.56, "unenhanced_sommerfeld_coefficient_mJ_per_K2_per_mol_of_atoms": 1.31, "density_g_per_cm3": 10.45, "volume_Å3_per_atom": 22.83, "magnetic_order": "none", "formation_energy_with_spin_orbit_eV_per_atom": -0.878, "band_gap_with_spin_orbit_eV": 0.0, "states_at_fermi_level_with_spin_orbit_per_eV_per_atom": 0.53, "dimensions_of_bonding": 3, "is_polar": true, "nearest_neighbours_Å": {"Pt–In": 2.76, "La–Pt": 2.89}, "neighbours": {"La1": "5 Pt (1 at 2.89, 2 at 3.20 and 2 at 3.37 Å), 8 In at 3.31 to 3.56 Å and 2 La at 3.94 Å", "La2": "4 Pt (2 at 3.17 and 2 at 3.46 Å) and 10 In at 3.29 to 3.61 Å", "Pt1": "6 In at 2.77 to 3.08 Å and 3 La (1 at 2.89 and 2 at 3.17 Å)", "Pt2": "7 In at 2.78 to 2.81 Å and 2 La at 3.46 Å", "Pt3": "5 In at 2.76 to 2.84 Å and 4 La (2 at 3.20 and 2 at 3.37 Å)", "In1": "3 Pt (2 at 2.76 and 1 at 2.87 Å), 5 In (1 at 3.03, 2 at 3.39 and 2 at 3.52 Å) and 4 La (3 at 3.41 and 1 at 3.45 Å)", "In2": "4 Pt (1 at 2.77, 2 at 2.80 and 1 at 2.81 Å), 5 In (1 at 2.99, 2 at 3.30 and 2 at 3.33 Å) and 3 La (2 at 3.35 and 1 at 3.49 Å)", "In3": "3 Pt (2 at 2.78 and 1 at 2.80 Å), 4 In (1 at 2.99, 1 at 3.03 and 2 at 3.30 Å) and 3 La (2 at 3.29 and 1 at 3.48 Å)", "In4": "4 Pt (1 at 2.79, 1 at 2.84 and 2 at 3.08 Å), 5 In (2 at 3.33, 1 at 3.35 and 2 at 3.52 Å) and 3 La (2 at 3.56 and 1 at 3.61 Å)", "In5": "4 Pt (1 at 2.80, 1 at 2.83 and 2 at 2.84 Å), 5 La (2 at 3.31, 1 at 3.34 and 2 at 3.45 Å) and 3 In (1 at 3.35 and 2 at 3.39 Å)"}, "lowest_mixture_of_other_formulas": [{"formula": "LaPt2In4", "space_group": "Pnma", "share_of_atoms": 0.7, "formation_energy_eV_per_atom": -0.797, "structure_is_from": "Alexandria"}, {"formula": "LaPtIn", "space_group": "P-62m", "share_of_atoms": 0.3, "formation_energy_eV_per_atom": -1.104, "structure_is_from": "the Materials Project"}], "energy_above_that_mixture_meV_per_atom": -2}, "notes_on_the_results": {"notes": ["The relaxed crystal is itself among the listed phases, one from Alexandria.", "No lower state came from starting with parallel spins."]}, "run_times": {"relaxation_and_ground_state": ["The learned potential PET-MAD, first guess at the structure, which DFT may not use (20 atoms): 14 s on 4 vCPUs (AMD EPYC).", "Our DFT code, r²SCAN single point, 2 runs (20 atoms): 62 s (80 k-points, light settings) and 80 s (20 k-points, spin-polarised) on 4 vCPUs (Intel Xeon).", "Our DFT code, r²SCAN single point, 3 runs (20 atoms): from 17 s (80 k-points, spin-polarised, light settings) to 39 s (288 k-points) on 16 vCPUs, summing to 92 s.", "Our DFT code, r²SCAN relaxation (20 atoms, 135 k-points, 5 steps): 32 s on 16 vCPUs (AMD EPYC).", "Our DFT code, r²SCAN single point with band energies (20 atoms, 120 k-points, bands at 118 k-points): 35 s on 16 vCPUs (AMD EPYC).", "Our DFT code, r²SCAN single point with density of states (20 atoms, 80 k-points, 640-point k-mesh for the density of states): 53 s on 16 vCPUs (Intel Xeon).", "Our DFT code, r²SCAN+SOC single point with density of states (20 atoms, 80 k-points, 640-point k-mesh for the density of states): 3.0 min on 16 vCPUs (AMD EPYC).", "Together these used 1.9 vCPU-hours."]}}